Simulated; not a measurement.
{"title": "Selective deposition: binding and first reactions of Ru(dmpd)₂ [bis(2,4-dimethylpentadienyl)ruthenium] on Si(100)-(2×1), with one H on each dimer atom", "notation": "A star marks what is bound to the surface. dmpd is 2,4-dimethylpentadienyl.", "series": [{"series": "Selective deposition: Ru(dmpd)₂ [bis(2,4-dimethylpentadienyl)ruthenium] on each surface", "what_changes": "the surface"}, {"series": "Selective deposition: each precursor on Si(100)-(2×1), with one H on each dimer atom", "what_changes": "the precursor"}], "method": {"slab": "The slab was cut from the bulk crystal, with 7 atomic layers and an H-capped back. The lowest 2 layers and their H are held. For this record DFT relaxed all but the 32 held atoms of the slab's 80 (Si₅₆H₂₄), in a periodic cell of 10.87 by 10.87 Å at 90° (1.18 nm²) that is 32.5 Å high.", "dft": "Plane-wave PAW DFT, with a cutoff of 510 eV (around which the plane waves fade out), a 2×2 mesh of k-points shifted from Γ by 0.5 and 0.5 of a step, Gaussian smearing of 0.01 eV and a dipole correction. Each gas is one molecule in a box, at the same cutoff. Structures were converged on r²SCAN+rVV10's own forces, to 0.03 eV/Å unless a doubt says otherwise, by our optimiser, in which a learned potential only chooses the next point. Each energy is then a single point with a search for lower electronic states, magnetic ones included. The values in HSE06-D3(BJ), optB88-vdW, rev-vdW-DF2 and ωB97M-V are such single points on r²SCAN+rVV10's structures, and not those methods' own minima or saddles. ωB97M-V was run only where r²SCAN+rVV10 gives the slab a gap of over 1.2 eV in all the states concerned.", "search_for_poses": "Poses of the whole molecule were proposed by the learned potential PET-MAD-S 1.6.0 and another learned potential, from 240 starts and by brief heating. DFT relaxed 6 of the lowest. The bound state is the lowest that stayed whole, of those and of the reactions' own starts, and a lower one may exist.", "search_for_reactions": "The sorts of reaction were chosen by rule, from the molecule's groups and the face's sites. Each was searched with the potential PET-MAD (PET-MAD-S 1.6, learned from r²SCAN without spin), with D3(BJ) added, from many docked starts at a few sites of each kind and from the lowest poses, by climbing from half-made bonds and by driving them. A second search with a learned potential proposed further paths. DFT followed the likeliest paths of the likeliest sorts, going by their tops and by how firmly their products are held. A product is its own path's, where one was joined, and a lower one may lie at another site. A saddle has a negative curvature in DFT, and was followed down on both sides. No barrier was searched for between the gas, the bound state and a path's own start. A lower path, or another reaction altogether, may exist.", "warnings": "The optimiser's points go through the program's interface for dynamics, which can warn of a trajectory's energy whenever the search jumps to an unrelated structure. A real change of electronic state at a given structure shows against its single point, and is then listed as a doubt.", "states": "All of these are r²SCAN+rVV10's, unless a key names another method. An atom's number is its place in the cell, and a bonded neighbour is any atom within about 1.3 times the sum of the covalent radii, which at a saddle can be a mere contact. Energies count from the surface before the step, with any arriving gas far away. An imaginary wavenumber is from DFT's curvature along a direction that the optimiser's model gave, so its size is a lower limit. Bader's charges are left out where their basins were doubtful, and on a slab with covalent bonds between like atoms, where their signs can mislead. Löwdin's are on another scale, and are too positive by the electrons that their orbitals miss, as their mean shows. A slab's gap and edges are those of the whole thin slab at its k-points, surface states and underside included, so they aren't the material's own. Those points omit Γ, so they can overstate even the slab's gap, and serve only to compare states. Where a molecule has no bound empty level, its LUMO is a state of its box. The dipole is the whole cell's, and is positive where its positive end is on top. Lists of vibrations hold the other atoms still, and so can give a smaller imaginary one. Positions are those of the molecule and the atoms that hold it, with the vacuum along +z."}, "known_errors": ["This method's transition states missed our check against measurements: r²SCAN+rVV10 put 18 of 19, mostly of small molecules on silicon and metals, lower against the gas than experiments do, and was off by 0.38 eV on average (76% of their mean size, or 3.7 decades in a rate at 250 °C), and rev-vdW-DF2 by 0.30 eV (59%). A second check judged r²SCAN+rVV10's mean errors by pass marks that we fixed beforehand. Its measurements are mostly of small molecules, and its desorptions mostly of weakly bound ones, near 200 K. The 55 free-energy barriers to desorption from metals were 22% off, mostly too high, which passes, but is no better than guessing one value for all (rev-vdW-DF2 was 30% off, mostly too low, and misses). Without Au and Ag r²SCAN+rVV10's error is 32%, which would miss. The 31 on bare oxides and graphite were 18% off, which passes (rev-vdW-DF2 was 29% off, and misses). The 20 prefactors of desorption were 1.5 decades off, mostly too high, which only just passes, but is no better than guessing one value for all. The 16 free-energy barriers to a first reaction on metals were 26% off, mostly too low, which misses (rev-vdW-DF2 was 26% off, mostly too low, and misses). The 14 free-energy barriers to a layer's decomposition on metals were 51% off, mostly too high, which misses, and is no better than guessing one value for all (rev-vdW-DF2 was 50% off, and misses). The worst was four times too high, in a perfect layer that left its fragments no free site, and 3 more layers gave no value. The 10 chances that a precursor reacts at a collision were 4.2 decades off, too high in 8, which misses, and is no better than guessing one value for all (rev-vdW-DF2 was 4.0 decades off, too high in 8, and misses). About half of those references are our estimates from the dose that saturates a face, whereas the calculation is for its best site. The 12 chances that H₂ or CH₄ reacts at a collision with a metal were 1.6 decades off, too high in 12, which passes (rev-vdW-DF2 was 1.0 decades off, too high in 10, and passes). The 43 full layers' densities were 27% off, which misses. On metals the outcome was right for 42 of 43 molecules that react on heating, and 18 of 27 that leave whole, which misses. Another 5 of its slowest cases hadn't ended. No rate was checked for a precursor of Mo, Ru or Hf, on a native oxide, or for any precursor on a layer.", "In r²SCAN+rVV10, 39 bound states moved by 0.02 eV on average (1% of the binding), and by 0.2 eV at most. The tops of 34 fastest reactions moved by 0.11 eV (11% of the barrier): four were lower by 0.1 to 0.5 eV, and three were higher, the worst by 0.8 and 1.2 eV. Once a slower reaction's top fell by 0.5 eV, which made it the fastest. Both searches share their potentials and their rules for sites, so they can miss the same path.", "Outside the rates, energies are electronic ones, extrapolated to no smearing, with no zero-point, thermal or entropy terms and no spin–orbit coupling. They hold for this slab and coverage, and the slab's size wasn't varied for this case.", "The face is one ideal slab, without steps, defects or impurities other than any that its description names, and it carries one such molecule in each cell.", "These are calculated steps on ideal slabs, and no forecast of whether or where a film grows, even where the methods agree. A rule that we built on such steps called 22 of 50 published cases of selective deposition rightly (44%), where always saying “no selectivity” gets 25.", "Our H-terminated Si(100) is taken to keep all its H, but a dimer's loss of H₂ costs only 2.2 eV on average in r²SCAN+rVV10. So a hot face has some bare dimers, whose reactions are left out, and can outweigh those that are given."], "doubts": ["This is the flat monohydride, whereas a wafer that was last cleaned in HF is rougher and richer in H.", "Some of these results are doubtful; see the notes after them."], "binding": {"value": {"quantity": "adsorption energy, which is negative where it binds. With its sign turned it's the barrier to desorption, if none lies in the way of adsorption", "eV": {"r²SCAN+rVV10": -0.58, "HSE06-D3(BJ)": -0.72, "optB88-vdW": -0.8, "rev-vdW-DF2": -0.58, "ωB97M-V": -0.72}, "agreement": "The slab's 5 methods with dispersion agree on the sign, and span 0.22 eV, or 38% of r²SCAN+rVV10's value."}, "relaxed_poses_above_the_lowest_in_r²SCAN+rVV10_eV": "0.00, 0.00, 0.00, 0.01, 0.30 (it reacted), 0.38. These are the relaxations' own energies, before any search for a lower magnetic state.", "held_by": "no bond or hydrogen bond, going by distances", "shortest_distances_Å": {"its H to the face's H": 2.23}, "states": {"the surface alone": {"bonded_neighbours_Å": {"H77": "Si53 1.49", "H80": "Si56 1.49"}, "loewdin_charges_e": {"H77": -0.04, "H80": -0.04, "mean of all atoms": 0.04}, "gap_eV": {"r²SCAN+rVV10": 1.69, "HSE06-D3(BJ)": 2.12}, "band_edges_from_the_vacuum_eV": {"r²SCAN+rVV10": {"highest_filled": -5.24, "lowest_empty": -3.56}, "HSE06-D3(BJ)": {"highest_filled": -5.49, "lowest_empty": -3.37}}, "dipole_e_Å": 0.04}, "the free molecule": {"bonded_neighbours_Å": {"Ru81": "10 C at 2.17 to 2.22", "C85": "H94 1.09, C86 1.42, C83 1.43, Ru81 2.22", "H107": "C100 1.09"}, "loewdin_charges_e": {"Ru81": 0.79, "C85": -0.19, "H107": 0.19, "mean of all atoms": 0.03}, "homo_lumo_gap_eV": {"r²SCAN+rVV10": 3.61, "HSE06-D3(BJ)": 4.72}}, "the bound molecule": {"bonded_neighbours_Å": {"H77": "Si53 1.49", "H80": "Si56 1.49", "Ru81": "10 C at 2.17 to 2.22", "C85": "H94 1.09, C86 1.42, C83 1.43, Ru81 2.22", "H107": "C100 1.09"}, "loewdin_charges_e": {"H77": -0.05, "H80": -0.04, "Ru81": 0.79, "C85": -0.19, "H107": 0.18, "mean of all atoms": 0.04}, "gap_eV": {"r²SCAN+rVV10": 1.55, "HSE06-D3(BJ)": 2.12}, "dipole_e_Å": 0.35}}, "vibrations": {"method": "r²SCAN+rVV10, harmonic, with imaginary wavenumbers written as negative", "moving_atoms": "C14H22Ru", "zero_point_energy_less_the_reactants_eV": 0.0, "wavenumbers_per_cm": [3213, 3194, 3193, 3180, 3116, 3114, 3114, 3111, 3108, 3107, 3106, 3104, 3101, 3098, 3075, 3075, 3072, 3072, 3010, 3009, 3007, 3006, 1522, 1514, 1514, 1508, 1493, 1487, 1484, 1482, 1479, 1477, 1473, 1471, 1462, 1454, 1407, 1403, 1392, 1391, 1388, 1385, 1378, 1372, 1296, 1293, 1202, 1201, 1074, 1072, 1047, 1043, 1042, 1039, 1024, 1021, 1005, 1003, 992, 990, 957, 929, 923, 918, 905, 897, 879, 874, 871, 866, 819, 802, 768, 743, 617, 607, 566, 560, 545, 523, 452, 447, 439, 438, 421, 420, 398, 381, 363, 328, 319, 298, 247, 239, 235, 234, 202, 197, 192, 182, 175, 166, 126, 114, 70, 62, 32, 29, 17, 16, 7]}, "positions_Å": "Si53 -3.24 5.96 14.94; Si56 0.52 2.19 14.94; H77 -2.90 5.62 16.34; H80 0.15 2.54 16.34; Ru81 -0.91 3.61 19.29; C82 -0.28 4.93 17.64; C83 -1.05 5.67 18.59; C84 -0.48 6.87 19.30; C85 -2.37 5.25 18.94; C86 -2.97 4.00 18.62; C87 -4.25 3.65 19.35; C88 -2.36 3.03 17.77; H89 0.76 5.22 17.56; H90 -0.72 4.62 16.71; H91 0.61 6.79 19.36; H92 -0.71 7.77 18.73; H93 -0.88 6.98 20.30; H94 -2.88 5.84 19.70; H95 -4.33 2.57 19.47; H96 -5.10 3.97 18.74; H97 -4.33 4.13 20.32; H98 -1.98 3.29 16.79; H99 -2.81 2.04 17.81; C100 0.68 2.12 19.15; C101 1.15 3.21 19.95; C102 2.39 3.95 19.51; C103 0.43 3.73 21.05; C104 -0.90 3.36 21.44; C105 -1.62 4.25 22.42; C106 -1.55 2.23 20.86; H107 1.21 1.98 18.22; H108 0.34 1.20 19.59; H109 2.53 3.86 18.44; H110 3.26 3.50 20.00; H111 2.36 5.01 19.78; H112 0.83 4.63 21.50; H113 -2.70 4.23 22.23; H114 -1.28 5.28 22.37; H115 -1.47 3.88 23.44; H116 -1.04 1.28 20.78; H117 -2.60 2.13 21.08"}, "reactions": [{"sort": "exchange of its dmpd with the face's Si–H", "equation": "Si–H* + Ru(dmpd)₂ → Si–Ru(dmpd)* + Hdmpd, with further changes of bonds (path 1 of 2)", "reacting_bonds": {"where_the_path's_search_began": "at a SiH bonded to three Si, with that group's own hydrogen", "bonds_to_form": ["H73–C100", "Ru81–Si49"], "bonds_to_break": ["Si49–H73"], "bonds_free_to_break_or_stay": ["Ru81–C100", "Ru81–C101", "Ru81–C103", "Ru81–C104", "Ru81–C106"]}, "outcome": "Two saddles were found on the path. Another proposed path has a saddle 0.41 eV lower in r²SCAN+rVV10, but was passed over, as its product was poorer or its other stages higher or not found. DFT relaxed another start at this site to a minimum with the by-product still adsorbed, and that gives the products on the surface. No way to it was joined.", "doubts": ["Some of these results are doubtful; see the notes after them."], "clusters": "A value “on a cluster” is the slab's in HSE06-D3(BJ), plus the named method's less HSE06-D3(BJ)'s on C14H40RuSi10, which is cut from each structure around the reacting atoms, with H on its 14 cut bonds. A gas is its own cluster. Those runs are the DFT code's, all-electron and scalar-relativistic, with the functionals in x2c-TZVPPall with added diffuse functions, and with no counterpoise correction. Whatever the cluster leaves out, such as most of a molecule's binding by dispersion, stays the hybrid's. As a test of the cut, the change from r²SCAN+rVV10 to HSE06-D3(BJ) in the barrier differs by 0.01 eV between cluster and slab, or 0% of that value.", "values": [{"quantity": "barrier, from the bound molecule to the highest saddle", "eV": {"r²SCAN+rVV10": 1.32, "HSE06-D3(BJ)": 1.44, "optB88-vdW": 1.2, "rev-vdW-DF2": 1.25}, "agreement": "The slab's 4 methods with dispersion span 0.24 eV, or 18% of r²SCAN+rVV10's value."}, {"quantity": "energy of the highest saddle, from the reactants apart", "eV": {"r²SCAN+rVV10": 0.75, "HSE06-D3(BJ)": 0.71, "optB88-vdW": 0.4, "rev-vdW-DF2": 0.67, "ωB97M-V on a cluster": 1.01}, "agreement": "The slab's 4 methods with dispersion agree on the sign, and span 0.35 eV, or 47% of r²SCAN+rVV10's value."}, {"quantity": "reaction energy with all the products on the surface, from the reactants apart", "eV": {"r²SCAN+rVV10": -1.16, "HSE06-D3(BJ)": -1.42, "optB88-vdW": -1.36, "rev-vdW-DF2": -1.14}, "agreement": "The slab's 4 methods with dispersion agree on the sign, and span 0.28 eV, or 24% of r²SCAN+rVV10's value."}, {"quantity": "reaction energy with the by-product in the gas, from the reactants apart", "eV": {"r²SCAN+rVV10": -0.08, "HSE06-D3(BJ)": -0.25, "optB88-vdW": -0.12, "rev-vdW-DF2": -0.1, "ωB97M-V on a cluster": 0.0}, "agreement": "The slab's 4 methods with dispersion agree on the sign, and span 0.17 eV, about a value near zero."}, {"quantity": "desorption energy of the by-product, which includes the surface's relaxation afterwards, with no barrier searched for", "eV": {"r²SCAN+rVV10": 1.09, "HSE06-D3(BJ)": 1.16, "optB88-vdW": 1.24, "rev-vdW-DF2": 1.04}, "agreement": "The slab's 4 methods with dispersion agree on the sign, and span 0.20 eV, or 18% of r²SCAN+rVV10's value."}], "notes": ["In the potential, 1 of the 35 paths that were found reached the product with no saddle."], "states": [{"state": "the path's start", "is": "a minimum", "energy_eV": -0.58, "lengths_Å": {"H73–C100": 2.88, "Ru81–Si49": 4.78, "Si49–H73": 1.49, "Ru81–C100": 2.18, "Ru81–C101": 2.2, "Ru81–C103": 2.22, "Ru81–C104": 2.17, "Ru81–C106": 2.19}, "bonded_neighbours_Å": {"Si49": "H73 1.49, Si48 2.35, Si41 2.35, Si52 2.40", "H73": "Si49 1.49", "Ru81": "10 C at 2.17 to 2.22", "C100": "H108 1.08, H107 1.09, C101 1.43, Ru81 2.18", "C101": "C103 1.42, C100 1.43, C102 1.51, Ru81 2.20", "C103": "H112 1.09, C101 1.42, C104 1.43, Ru81 2.22", "C104": "C106 1.42, C103 1.43, C105 1.51, Ru81 2.17", "C106": "H116 1.08, H117 1.09, C104 1.42, Ru81 2.19"}, "loewdin_charges_e": {"Si49": 0.14, "H73": -0.04, "Ru81": 0.79, "C100": -0.45, "C101": 0.06, "C103": -0.19, "C104": 0.05, "C106": -0.46, "mean of all atoms": 0.04}, "gap_eV": {"r²SCAN+rVV10": 1.55, "HSE06-D3(BJ)": 2.12}, "dipole_e_Å": 0.36}, {"state": "saddle 1", "is": "a saddle", "energy_eV": 0.75, "lengths_Å": {"H73–C100": 2.44, "Ru81–Si49": 3.52, "Si49–H73": 1.56, "Ru81–C100": 2.13, "Ru81–C101": 2.81, "Ru81–C103": 2.82, "Ru81–C104": 2.22, "Ru81–C106": 2.17}, "angles_deg": {"Si49–H73–C100": 125, "Ru81–C100–H73": 50, "H73–Si49–Ru81": 1, "C100–Ru81–Si49": 74, "C101–Ru81–Si49": 103, "C103–Ru81–Si49": 122, "C104–Ru81–Si49": 124, "C106–Ru81–Si49": 89}, "imaginary_wavenumber_per_cm": 106, "bonded_neighbours_Å": {"Si49": "H73 1.56, Si41 2.35, Si48 2.36, Si52 2.40", "H73": "Si49 1.56, Ru81 1.97", "Ru81": "H73 1.97, 8 C at 2.10 to 2.29", "C100": "H107 1.10, H108 1.10, C101 1.49, Ru81 2.13", "C101": "C103 1.35, C102 1.49, C100 1.49", "C103": "H112 1.09, C101 1.35, C104 1.47", "C104": "C106 1.41, C103 1.47, C105 1.50, Ru81 2.22", "C106": "H116 1.08, H117 1.09, C104 1.41, Ru81 2.17"}, "loewdin_charges_e": {"Si49": 0.13, "H73": -0.07, "Ru81": 0.76, "C100": -0.54, "C101": 0.1, "C103": -0.19, "C104": 0.04, "C106": -0.44, "mean of all atoms": 0.04}, "gap_eV": {"r²SCAN+rVV10": 0.93, "HSE06-D3(BJ)": 1.42}, "dipole_e_Å": 0.43}, {"state": "intermediate 1", "is": "a minimum", "energy_eV": -0.19, "lengths_Å": {"H73–C100": 2.27, "Ru81–Si49": 2.47, "Si49–H73": 1.78, "Ru81–C100": 2.15, "Ru81–C101": 3.06, "Ru81–C103": 3.08, "Ru81–C104": 2.29, "Ru81–C106": 2.26}, "other_bonds_since_the_reactants": "H73–Ru81 formed"}, {"state": "saddle 2", "is": "a saddle", "energy_eV": -0.07, "lengths_Å": {"H73–C100": 1.62, "Ru81–Si49": 2.44, "Si49–H73": 1.96, "Ru81–C100": 2.25, "Ru81–C101": 3.12, "Ru81–C103": 3.1, "Ru81–C104": 2.27, "Ru81–C106": 2.2}, "angles_deg": {"Si49–H73–C100": 149, "Ru81–C100–H73": 45, "H73–Si49–Ru81": 41, "C100–Ru81–Si49": 95, "C101–Ru81–Si49": 99, "C103–Ru81–Si49": 108, "C104–Ru81–Si49": 117, "C106–Ru81–Si49": 88}, "imaginary_wavenumber_per_cm": 558, "bonded_neighbours_Å": {"Si49": "Si48 2.40, Si41 2.40, Si52 2.44, Ru81 2.44", "H73": "Ru81 1.60", "Ru81": "H73 1.60, 8 C at 2.20 to 2.31, Si49 2.44", "C100": "H107 1.09, H108 1.09, C101 1.49, Ru81 2.25", "C101": "C103 1.33, C100 1.49, C102 1.49", "C103": "H112 1.09, C101 1.33, C104 1.48", "C104": "C106 1.41, C103 1.48, C105 1.51, Ru81 2.27", "C106": "H117 1.08, H116 1.09, C104 1.41, Ru81 2.20"}, "loewdin_charges_e": {"Si49": 0.11, "H73": 0.08, "Ru81": 0.67, "C100": -0.43, "C101": 0.08, "C103": -0.17, "C104": 0.01, "C106": -0.4, "mean of all atoms": 0.04}, "gap_eV": {"r²SCAN+rVV10": 1.66, "HSE06-D3(BJ)": 2.09}, "dipole_e_Å": 0.6}, {"state": "the path's end", "is": "a minimum", "energy_eV": -0.55, "lengths_Å": {"H73–C100": 1.15, "Ru81–Si49": 2.45, "Si49–H73": 2.47, "Ru81–C100": 2.62, "Ru81–C101": 3.32, "Ru81–C103": 3.13, "Ru81–C104": 2.25, "Ru81–C106": 2.18}, "bonded_neighbours_Å": {"Si49": "Si48 2.39, Si41 2.40, Si52 2.44, Ru81 2.45", "H73": "C100 1.15, Ru81 1.87", "Ru81": "H73 1.87, C88 2.12, C106 2.18, C82 2.19, C86 2.22, C104 2.25, C83 2.26, C85 2.29, Si49 2.45", "C100": "H107 1.09, H108 1.09, H73 1.15, C101 1.49", "C101": "C103 1.33, C100 1.49, C102 1.50", "C103": "H112 1.09, C101 1.33, C104 1.48", "C104": "C106 1.42, C103 1.48, C105 1.51, Ru81 2.25", "C106": "H116 1.08, H117 1.09, C104 1.42, Ru81 2.18"}, "loewdin_charges_e": {"Si49": 0.02, "H73": 0.13, "Ru81": 0.68, "C100": -0.41, "C101": 0.07, "C103": -0.16, "C104": -0.01, "C106": -0.41, "mean of all atoms": 0.04}, "gap_eV": {"r²SCAN+rVV10": 1.65, "HSE06-D3(BJ)": 2.09}, "dipole_e_Å": 0.74, "other_bonds_since_the_reactants": "H73–Ru81 formed"}, {"state": "the surface after the step", "is": "a minimum", "lengths_Å": {"Ru81–Si49": 2.36}, "bonded_neighbours_Å": {"Si49": "Ru81 2.36, Si52 2.37, Si48 2.38, Si41 2.39", "Ru81": "H80 1.60, C85 2.22, C83 2.22, C86 2.23, C82 2.27, C88 2.27, Si49 2.36, Si56 2.36, Si48 2.50"}, "loewdin_charges_e": {"Si49": 0.08, "Ru81": 0.52, "mean of all atoms": 0.04}, "gap_eV": {"r²SCAN+rVV10": 1.28, "HSE06-D3(BJ)": 1.7}, "band_edges_from_the_vacuum_eV": {"r²SCAN+rVV10": {"highest_filled": -4.55, "lowest_empty": -3.27}, "HSE06-D3(BJ)": {"highest_filled": -4.76, "lowest_empty": -3.06}}, "dipole_e_Å": 0.45, "other_bonds_since_the_reactants": "Si48–Ru81, Si56–Ru81 and H80–Ru81 formed, and Si56–H80 parted"}, {"state": "the leaving gas", "is": "a molecule of C₇H₁₂", "lengths_Å": {"H73–C100": 1.1}, "bonded_neighbours_Å": {"H73": "C100 1.10", "C100": "H107 1.09, H108 1.09, H73 1.10, C101 1.50", "C101": "C103 1.34, C100 1.50, C102 1.50", "C103": "H112 1.09, C101 1.34, C104 1.46", "C104": "C106 1.34, C103 1.46, C105 1.50", "C106": "H116 1.08, H117 1.08, C104 1.34"}, "loewdin_charges_e": {"H73": 0.2, "C100": -0.46, "C101": 0.1, "C103": -0.17, "C104": 0.08, "C106": -0.35, "mean of all atoms": 0.04}, "homo_lumo_gap_eV": {"r²SCAN+rVV10": 4.32, "HSE06-D3(BJ)": 5.12}}, {"state": "the products together on the surface", "bonded_neighbours_Å": {"Si49": "Si48 2.42, Si41 2.43, Si52 2.46, Ru81 2.51", "H73": "C100 1.08", "Ru81": "9 C at 2.18 to 2.34, Si49 2.51", "C100": "H73 1.08, H108 1.09, H107 1.10, C101 1.51", "C101": "C103 1.42, C100 1.51, C102 1.51, Ru81 2.34", "C103": "H112 1.09, C101 1.42, C104 1.43, Ru81 2.18", "C104": "C106 1.42, C103 1.43, C105 1.50, Ru81 2.21", "C106": "H116 1.08, H117 1.09, C104 1.42, Ru81 2.21"}, "loewdin_charges_e": {"Si49": 0.03, "H73": 0.18, "Ru81": 0.72, "C100": -0.42, "C101": -0.03, "C103": -0.17, "C104": 0.05, "C106": -0.41, "mean of all atoms": 0.03}, "gap_eV": {"r²SCAN+rVV10": 1.64, "HSE06-D3(BJ)": 2.07}, "dipole_e_Å": 0.88}], "vibrations_at_its_top": {"method": "r²SCAN+rVV10, harmonic, with imaginary wavenumbers written as negative", "moving_atoms": "C14H23Ru", "zero_point_energy_less_the_reactants_eV": -0.07, "wavenumbers_per_cm": [3197, 3169, 3139, 3130, 3112, 3109, 3105, 3100, 3099, 3091, 3081, 3076, 3063, 3061, 3058, 3047, 3032, 3006, 3004, 2995, 2994, 2988, 1648, 1574, 1529, 1521, 1502, 1494, 1488, 1481, 1479, 1474, 1469, 1463, 1461, 1461, 1439, 1408, 1393, 1392, 1387, 1385, 1382, 1369, 1356, 1296, 1265, 1213, 1176, 1114, 1084, 1082, 1046, 1043, 1042, 1027, 1018, 1011, 1008, 1003, 998, 992, 967, 943, 912, 887, 885, 876, 873, 865, 841, 827, 779, 772, 749, 718, 618, 611, 598, 553, 544, 530, 516, 473, 459, 442, 412, 398, 387, 374, 356, 330, 305, 293, 272, 268, 244, 231, 219, 207, 189, 179, 166, 152, 143, 77, 73, 58, 50, 47, 31, 26, 8, -136]}, "positions_Å": {"saddle 1": "Si41 4.15 6.71 13.74; Si48 1.45 4.00 13.74; Si49 3.25 4.91 14.96; Si52 4.94 3.20 14.93; H73 2.91 5.26 16.44; Ru81 2.44 5.77 18.28; C82 2.64 7.83 17.52; C83 2.07 7.84 18.80; C84 2.77 8.52 19.95; C85 0.86 7.12 19.10; C86 0.19 6.17 18.32; C87 -0.98 5.43 18.90; C88 0.73 5.74 17.06; H89 3.63 8.28 17.42; H90 2.03 7.88 16.62; H91 3.85 8.55 19.77; H92 2.42 9.55 20.04; H93 2.60 8.01 20.90; H94 0.53 7.19 20.13; H95 -0.91 4.36 18.70; H96 -1.90 5.78 18.43; H97 -1.08 5.59 19.98; H98 0.88 6.43 16.24; H99 0.35 4.78 16.72; C100 4.55 5.49 18.23; C101 4.82 5.28 19.68; C102 6.15 5.71 20.22; C103 3.87 4.74 20.47; C104 2.54 4.34 19.97; C105 1.46 4.31 21.02; C106 2.38 3.65 18.75; H107 5.10 6.35 17.85; H108 4.87 4.62 17.64; H109 6.33 6.76 20.01; H110 6.95 5.15 19.72; H111 6.23 5.55 21.30; H112 4.04 4.64 21.54; H113 0.50 4.05 20.60; H114 1.38 5.26 21.56; H115 1.71 3.54 21.76; H116 3.23 3.18 18.28; H117 1.42 3.17 18.56", "the surface after the step": "Si41 4.10 6.65 13.79; Si48 1.36 4.07 13.68; Si49 3.28 4.72 14.93; Si52 5.05 3.15 14.89; Ru81 1.39 4.06 16.18; C82 1.31 6.20 16.94; C83 1.90 5.35 17.91; C84 3.31 5.61 18.39; C85 1.26 4.17 18.38; C86 0.05 3.58 17.90; C87 -0.27 2.19 18.38; C88 -0.76 4.20 16.92; H89 1.95 6.98 16.53; H90 0.27 6.46 16.98; H91 3.86 6.20 17.65; H92 3.27 6.20 19.31; H93 3.85 4.69 18.59; H94 1.84 3.56 19.06; H95 -0.87 1.66 17.63; H96 -0.86 2.25 19.29; H97 0.63 1.60 18.58; H98 -0.98 5.25 16.95; H99 -1.55 3.59 16.50"}, "notes_on_the_results": {"doubts": ["By the surface after the step, Si56–H80 parted too. The energies include that.", "In saddle 1 the molecule comes within 2.5 Å of its periodic image, so the values are those of a crowded layer.", "At saddle 1 none of the step's own bonds is clearly forming or breaking: each is either well beyond a bond's length or little changed by the unstable mode, in which H107 moves most. So it's either a very loose saddle or that of another motion on the way, such as a group's turning. Values that rest on it are this path's, and a better path may lie lower."]}}, {"sort": "exchange of its dmpd with the face's Si–H", "equation": "Si–H* + Ru(dmpd)₂ → Si–Ru(dmpd)* + Hdmpd, with further changes of bonds (path 2 of 2)", "outcome": "DFT's search first gave no path. All the structures that it had calculated, on any proposed path, were then linked to their near neighbours. The top that is given is the highest structure on the lowest such chain from the whole molecule to a product of this sort, perhaps at another site. That product lies at about -0.6 eV in r²SCAN+rVV10, but the products that are given are the first search's. Any doubts or notes on a saddle or a path are the first search's.", "doubts": ["Its top is the highest structure on the lowest way through all that DFT's search calculated, and may be no true saddle.", "Some of these results are doubtful; see the notes after them."], "values": [{"quantity": "barrier, from the bound molecule to the approximate top", "eV": {"r²SCAN+rVV10": 1.32, "HSE06-D3(BJ)": 1.44, "optB88-vdW": 1.2, "rev-vdW-DF2": 1.25}, "agreement": "The slab's 4 methods with dispersion span 0.24 eV, or 18% of r²SCAN+rVV10's value."}, {"quantity": "energy of the approximate top, from the reactants apart", "eV": {"r²SCAN+rVV10": 0.75, "HSE06-D3(BJ)": 0.71, "optB88-vdW": 0.4, "rev-vdW-DF2": 0.67}, "agreement": "The slab's 4 methods with dispersion agree on the sign, and span 0.35 eV, or 47% of r²SCAN+rVV10's value."}, {"quantity": "reaction energy with the by-product in the gas, from the reactants apart", "eV": {"r²SCAN+rVV10": -0.04, "HSE06-D3(BJ)": -0.21, "optB88-vdW": -0.11, "rev-vdW-DF2": -0.07}, "agreement": "The slab's 4 methods with dispersion agree on the sign, and span 0.17 eV, about a value near zero."}], "states": [{"state": "the approximate top", "lengths_Å": {"H73–C100": 2.44, "Ru81–Si49": 3.51, "Si49–H73": 1.56, "Ru81–C100": 2.13, "Ru81–C101": 2.82, "Ru81–C103": 2.82, "Ru81–C104": 2.22, "Ru81–C106": 2.17}, "bonded_neighbours_Å": {"Si49": "H73 1.56, Si41 2.36, Si48 2.36, Si52 2.40", "H73": "Si49 1.56, Ru81 1.95", "Ru81": "H73 1.95, 8 C at 2.10 to 2.29", "C100": "H107 1.10, H108 1.10, C101 1.49, Ru81 2.13", "C101": "C103 1.35, C102 1.49, C100 1.49", "C103": "H112 1.09, C101 1.35, C104 1.47", "C104": "C106 1.41, C103 1.47, C105 1.50, Ru81 2.22", "C106": "H116 1.08, H117 1.09, C104 1.41, Ru81 2.17"}, "loewdin_charges_e": {"Si49": 0.14, "H73": -0.07, "Ru81": 0.76, "C100": -0.54, "C101": 0.1, "C103": -0.19, "C104": 0.04, "C106": -0.44, "mean of all atoms": 0.04}, "gap_eV": {"r²SCAN+rVV10": 0.92, "HSE06-D3(BJ)": 1.41}, "dipole_e_Å": 0.41}, {"state": "the surface after the step", "is": "a minimum", "lengths_Å": {"Ru81–Si51": 2.34}, "bonded_neighbours_Å": {"Si51": "Ru81 2.34, Si46 2.38, Si56 2.40, Si43 2.40", "Ru81": "H76 1.61, C101 2.22, C103 2.23, C100 2.27, C104 2.30, C106 2.39, Si51 2.34, Si52 2.39, Si43 2.46"}, "loewdin_charges_e": {"Si51": 0.14, "Ru81": 0.46, "mean of all atoms": 0.04}, "gap_eV": {"r²SCAN+rVV10": 1.16, "HSE06-D3(BJ)": 1.57}, "band_edges_from_the_vacuum_eV": {"r²SCAN+rVV10": {"highest_filled": -4.49, "lowest_empty": -3.33}, "HSE06-D3(BJ)": {"highest_filled": -4.7, "lowest_empty": -3.13}}, "dipole_e_Å": 0.47, "other_bonds_since_the_reactants": "Si43–Ru81, Si52–Ru81 and H76–Ru81 formed, and Si52–H76 parted"}], "notes_on_the_results": {"doubts": ["By the surface after the step, Si52–H76 parted too. The energies include that."]}}], "other_sorts_that_were_searched": [{"sort": "scission of its Ru–dmpd bond", "equation": "Ru(dmpd)₂ → Ru(dmpd)* + dmpd*", "outcome": "The potential ranked it behind those above, so DFT didn't follow it."}], "rates": {"about": "Rates are by transition-state theory, from each named method's energies on r²SCAN+rVV10's structures, with a value for each temperature. The spread is the range of the methods' logarithms. rev-vdW-DF2 and optB88-vdW are close kin, so their agreement shows little. Gases are ideal, with their translation, rigid rotation, symmetry number and spin. Calculated vibrations are r²SCAN+rVV10's harmonic ones, of the whole molecule and of the surface's light atoms that it engages. A small imaginary one counts as real, and any under 50 cm⁻¹ is raised to that. Every site is taken to cover 0.2 nm², to match the calculated one, to ignore its neighbours and to trap each molecule that strikes it while it's empty. Desorption follows from that by detailed balance. “At once” marks a constant over kT/h, about 10¹³ s⁻¹, where this theory fails and no spread is given. A reaction's rate is how fast an unreacted site is converted for good, if that were its only reaction. A product can fall back until its by-product leaves, or until a further step uses it up, which is assumed to take a second. Only the time that a site spends unreacted is counted, so a rate can exceed that step's. The rate includes the wait for a molecule, so it can't exceed the collisions, and methods that all reach that limit may still differ on the barrier. Tunnelling, other conformers and a weakly bound molecule's free gliding are left out, so the spread isn't the whole error. These are single steps on an ideal face, and not rates of growth.", "celsius": [150, 250, 350, 450], "gas_pressure_Pa": 10, "log10_collisions_with_a_site_per_second": [4.2, 4.1, 4.1, 4.1], "the_whole_molecule": {"vibrations": "calculated", "entropy_of_adsorption_J_per_mol_K_at_250_C_and_1_bar": -182, "desorption": {"log10_prefactor_per_second_at_250_C": 17.4, "arrhenius_activation_energy_eV_at_250_C": {"r²SCAN+rVV10": 0.47, "rev-vdW-DF2": 0.47, "optB88-vdW": 0.7, "HSE06-D3(BJ)": 0.62, "ωB97M-V": 0.62}, "log10_rate_constant_per_second": {"r²SCAN+rVV10": [11.8, 12.9, "at once", "at once"], "rev-vdW-DF2": [11.8, 12.9, "at once", "at once"], "optB88-vdW": [9.1, 10.7, 11.8, 12.5], "HSE06-D3(BJ)": [10.0, 11.4, 12.4, 13.0], "ωB97M-V": [10.0, 11.4, 12.4, 13.0], "spread": [2.7, 2.2, null, null]}}, "log10_share_of_sites_taken_if_it_did_not_react": {"r²SCAN+rVV10": [-7.6, -8.8, -9.5, -10.0], "rev-vdW-DF2": [-7.6, -8.7, -9.5, -10.0], "optB88-vdW": [-4.9, -6.6, -7.7, -8.5], "HSE06-D3(BJ)": [-5.8, -7.3, -8.3, -9.0], "ωB97M-V": [-5.8, -7.3, -8.3, -9.0], "spread": [2.7, 2.2, 1.8, 1.5]}}, "reactions": [{"equation": "Si–H* + Ru(dmpd)₂ → Si–Ru(dmpd)* + Hdmpd, with further changes of bonds (path 1 of 2)", "vibrations": "calculated", "over_its_transition_state_from_the_bound_molecule": {"log10_prefactor_per_second_at_250_C": 13.2, "arrhenius_activation_energy_eV_at_250_C": {"r²SCAN+rVV10": 1.26, "rev-vdW-DF2": 1.19, "optB88-vdW": 1.14, "HSE06-D3(BJ)": 1.38}, "log10_rate_constant_per_second": {"r²SCAN+rVV10": [-1.9, 1.0, 2.9, 4.4], "rev-vdW-DF2": [-1.0, 1.7, 3.5, 4.9], "optB88-vdW": [-0.4, 2.2, 4.0, 5.2], "HSE06-D3(BJ)": [-3.2, -0.1, 2.0, 3.6], "spread": [2.8, 2.3, 2.0, 1.6]}}, "log10_reverse_rate_constant_per_second": {"r²SCAN+rVV10": [-6.6, -2.7, 0.0, 1.9], "rev-vdW-DF2": [-5.5, -1.8, 0.8, 2.6], "optB88-vdW": [-4.8, -1.3, 1.2, 3.0], "HSE06-D3(BJ)": [-9.2, -4.8, -1.8, 0.4], "spread": [4.4, 3.5, 3.0, 2.6]}, "desorption_of_its_by_product": {"log10_prefactor_per_second_at_250_C": 20.2, "arrhenius_activation_energy_eV_at_250_C": {"r²SCAN+rVV10": 0.96, "rev-vdW-DF2": 0.91, "optB88-vdW": 1.11, "HSE06-D3(BJ)": 1.04}, "log10_rate_constant_per_second": {"r²SCAN+rVV10": [8.7, 11.0, 12.4, "at once"], "rev-vdW-DF2": [9.3, 11.4, 12.8, "at once"], "optB88-vdW": [6.9, 9.5, 11.2, 12.4], "HSE06-D3(BJ)": [7.8, 10.2, 11.8, 12.9], "spread": [2.4, 1.9, 1.6, null]}}, "log10_chance_that_a_colliding_molecule_reacts_before_it_leaves": {"r²SCAN+rVV10": [-13.7, -11.9, -10.7, -9.7], "rev-vdW-DF2": [-12.8, -11.2, -10.0, -9.2], "optB88-vdW": [-9.5, -8.5, -7.8, -7.3], "HSE06-D3(BJ)": [-13.2, -11.6, -10.4, -9.5], "spread": [4.2, 3.4, 2.9, 2.4]}, "log10_rate_per_site_per_second_if_it_were_the_only_reaction": {"r²SCAN+rVV10": [-9.5, -7.8, -6.6, -5.7], "rev-vdW-DF2": [-8.6, -7.0, -6.0, -5.1], "optB88-vdW": [-5.3, -4.4, -3.7, -3.2], "HSE06-D3(BJ)": [-9.1, -7.4, -6.3, -5.4], "spread": [4.2, 3.4, 2.9, 2.5]}}, {"equation": "Si–H* + Ru(dmpd)₂ → Si–Ru(dmpd)* + Hdmpd, with further changes of bonds (path 2 of 2)", "note": "An approximate top stands in for its transition state, so its rate is rough.", "vibrations": "calculated", "over_its_transition_state_from_the_bound_molecule": {"log10_prefactor_per_second_at_250_C": 13.2, "log10_rate_constant_per_second": {"r²SCAN+rVV10": [-1.9, 1.0, 2.9, 4.4], "rev-vdW-DF2": [-1.0, 1.7, 3.5, 4.9], "optB88-vdW": [-0.4, 2.2, 4.0, 5.2], "HSE06-D3(BJ)": [-3.3, -0.1, 2.0, 3.6], "spread": [2.9, 2.3, 2.0, 1.6]}}, "log10_rate_per_site_per_second_if_it_were_the_only_reaction": {"r²SCAN+rVV10": [-9.5, -7.8, -6.6, -5.7], "rev-vdW-DF2": [-8.6, -7.0, -5.9, -5.1], "optB88-vdW": [-5.3, -4.4, -3.7, -3.2], "HSE06-D3(BJ)": [-9.1, -7.4, -6.3, -5.4], "spread": [4.2, 3.4, 2.9, 2.5]}}]}, "notes_on_the_results": {"doubts": ["The bound molecule comes within 2.9 Å of its periodic image, so its energy includes that contact."]}, "run_times": ["placing of the adsorbate's starts, by geometry alone: 6 s on 4 vCPUs (Intel Xeon).", "relaxations with a learned potential, and not DFT, 2 runs (117 atoms): 5 to 42 s each on one shared H100.", "anneals by molecular dynamics, and relaxations with a learned potential, and not DFT, 3 runs (98 to 117 atoms): 32 to 55 s each on one shared H100.", "search for poses with the learned potential PET-MAD-S 1.6.0 and D3 (117 atoms): 887 s on 16 vCPUs (Intel Xeon).", "r²SCAN+rVV10 relaxation, with the learned potential PET-MAD choosing the steps, 17 runs (80 to 117 atoms): 36 to 1,372 s each on 16 vCPUs (AMD EPYC, Intel Xeon).", "r²SCAN+rVV10 single point, with a search for lower electronic states, 19 runs (80 to 117 atoms): 51 to 420 s each on 16 vCPUs (AMD EPYC, Intel Xeon).", "r²SCAN+rVV10 relaxation of a molecule in the DFT code, with the learned potential PET-MAD choosing the steps (37 atoms): 53 s on 16 vCPUs (AMD EPYC).", "r²SCAN+rVV10 single point of a molecule in the DFT code, with a search for lower electronic states (37 atoms): 62 s on 16 vCPUs (AMD EPYC).", "search for the step's paths with the learned potential PET-MAD and D3(BJ), 2 runs (117 atoms): 3,685 to 18,074 s each on 32 vCPUs (AMD EPYC).", "first guesses at the step's saddles with the learned potential PET-MAD and D3(BJ), 2 runs (117 atoms): 348 to 532 s each on 16 vCPUs (AMD EPYC).", "searches for saddles and their ends with a learned potential, and not DFT, 6 runs (117 atoms): 18 to 770 s each on one shared H100.", "turning groups about their bonds, with no energies, 2 runs: 2 to 3 s each on 4 vCPUs (AMD EPYC, Intel Xeon).", "checks of the proposed structures with the learned potential PET-MAD and D3(BJ), 2 runs (117 atoms): 349 to 1,013 s each on 8 vCPUs (AMD EPYC).", "r²SCAN+rVV10 search for saddles and their ends in the DFT code, with the learned potential PET-MAD choosing the steps (117 atoms): 2,104 s on 32 vCPUs (AMD EPYC).", "r²SCAN+rVV10 search for saddles and their ends in the DFT code, with the learned potential PET-MAD choosing the steps, 3 runs (117 atoms): 1,470 to 2,355 s each on 16 vCPUs (AMD EPYC).", "r²SCAN+rVV10 relaxation of a molecule in the DFT code, with the learned potential PET-MAD choosing the steps, 2 runs (19 atoms): 51 to 84 s each on 8 vCPUs (Intel Xeon).", "r²SCAN+rVV10 single point of a molecule in the DFT code, with a search for lower electronic states, 2 runs (19 atoms): 88 to 126 s each on 8 vCPUs (Intel Xeon).", "rev-vdW-DF2 single point of a molecule in the DFT code, with a search for lower electronic states (37 atoms): 20 s on 16 vCPUs (AMD EPYC).", "optB88-vdW single point of a molecule in the DFT code, with a search for lower electronic states (37 atoms): 21 s on 16 vCPUs (AMD EPYC).", "HSE06-D3(BJ) single point of a molecule in the DFT code, with a search for lower electronic states (37 atoms): 45 s on 16 vCPUs (AMD EPYC).", "rev-vdW-DF2 single point of a molecule in the DFT code, with a search for lower electronic states, 2 runs (19 atoms): 32 to 41 s each on 8 vCPUs (Intel Xeon).", "optB88-vdW single point of a molecule in the DFT code, with a search for lower electronic states, 2 runs (19 atoms): 31 to 41 s each on 8 vCPUs (Intel Xeon).", "HSE06-D3(BJ) single point of a molecule in the DFT code, with a search for lower electronic states, 2 runs (19 atoms): 45 to 61 s each on 8 vCPUs (Intel Xeon).", "rev-vdW-DF2 single point, with a search for lower electronic states, 7 runs (80 to 117 atoms): 32 to 176 s each on 16 vCPUs (AMD EPYC, Intel Xeon).", "optB88-vdW single point, with a search for lower electronic states, 7 runs (80 to 117 atoms): 35 to 97 s each on 16 vCPUs (AMD EPYC, Intel Xeon).", "HSE06-D3(BJ) single point, with a search for lower electronic states (80 atoms): 20 s on one H200.", "rev-vdW-DF2 single points on 5 structures in the DFT code, with a search for lower electronic states (117 atoms): 343 s on 16 vCPUs (AMD EPYC).", "optB88-vdW single points on 5 structures in the DFT code, with a search for lower electronic states (117 atoms): 1,176 s on 16 vCPUs (Intel Xeon).", "HSE06-D3(BJ) single points on 5 structures in the DFT code, with a search for lower electronic states (117 atoms): 1,559 s on 16 vCPUs (AMD EPYC).", "search for the lowest product with the learned potential PET-MAD and D3(BJ) (117 atoms): 340 s on 16 vCPUs (Intel Xeon).", "r²SCAN+rVV10 search near a path's top in the DFT code, with the learned potential PET-MAD choosing the steps (117 atoms): 1,299 s on 16 vCPUs (Intel Xeon).", "HSE06-D3(BJ) single point, with a search for lower electronic states, 6 runs (98 to 117 atoms): 298 to 1,132 s each on 16 vCPUs (AMD EPYC, Intel Xeon).", "a run of the DFT code that needed more memory, 2 runs (117 atoms): 1,820 to 11,410 s each on 16 vCPUs (AMD EPYC, Intel Xeon).", "ωB97M-V single point, with a search for lower electronic states, 2 runs (117 atoms): 1,793 to 2,466 s each on 32 vCPUs (Intel Xeon).", "r²SCAN+rVV10 force constants by finite differences in the DFT code, 47 runs (37 to 117 atoms): 94 to 2,147 s each on 16 vCPUs (AMD EPYC, Intel Xeon).", "ωB97M-V single point, with a search for lower electronic states (80 atoms): 55 s on one H100.", "ωB97M-V single point of a molecule in the DFT code, with a search for lower electronic states (37 atoms): 166 s on 16 vCPUs (AMD EPYC).", "ωB97M-V single point, with a search for lower electronic states, 2 runs (117 atoms): 1,413 to 1,587 s each on 16 vCPUs (AMD EPYC).", "r²SCAN+rVV10 force constants by finite differences in the DFT code, 2 runs (19 atoms): 1,024 to 1,742 s each on 8 vCPUs (Intel Xeon).", "single points of a molecule or a capped cluster in HSE06-D3(BJ), ωB97M-V, r²SCAN+rVV10, in a triple-zeta basis, in the DFT code, 3 runs (19 to 37 atoms): 15 to 121 s each on 8 vCPUs (Intel Xeon).", "single points of a molecule or a capped cluster in HSE06-D3(BJ), ωB97M-V, r²SCAN+rVV10, in a triple-zeta basis, in the DFT code, 5 runs (46 to 65 atoms): 91 to 254 s each on 16 vCPUs (AMD EPYC, Intel Xeon)."]}